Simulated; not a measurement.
{"step": "CH2CCH* → CHCCH* + H*", "face": "RuAl(100)", "about": "Part of a network of reactions for the thermal atomic layer deposition of RuAl on itself. The slab was cut from the crystal at rev-vdW-DF2's lattice (a = 2.993 Å), and is 8.8 Å thick, with its lowest 57% of atoms held and Al outermost. In rev-vdW-DF2 it had the lowest surface energy of 8 endings of 5 low-index faces that aren't polar, each in its smallest cell, at chemical potentials midway between those of the film's equilibria with its two neighbouring solids. In rev-vdW-DF2's tests of this slab with Cl, CO and an adatom, a finer k-mesh than the energies' moved an energy of adsorption by up to 0.02 eV (0.9%), a wider cell (where the site was the same) by 0.02 eV (0.9%), and more held layers by 0.02 eV (1.2%), where the percentages are of those energies' mean size.", "method": "Plane-wave PAW DFT in our DFT code. rev-vdW-DF2 made the structures and vibrations, from starts that learned potentials proposed, and r²SCAN+rVV10, optB88-vdW and RPBE are single points on those structures. optB88-vdW is close kin to rev-vdW-DF2, so their agreement shows little, and RPBE has no dispersion, so it binds large fragments too weakly. A star marks what is adsorbed. Each fragment is alone in its cell on a clean face, where a film that grows is crowded and rough. Energies are electronic, with no zero-point energy unless they say so. The slab is Al48Ru36, with its lowest 48 atoms held, in a cell of 1.07 nm² by 25 Å, with a dipole correction. Its k-mesh is 2×2 shifted for structures and 3×3 for energies, which are extrapolated from a Gaussian smearing of 0.2 eV. Each energy had a search for lower electronic states. rev-vdW-DF2's also tested for a magnet, and the other methods have spin only where it found one. Wavenumbers are with the slab held still, so by the reduced mass the stretch of a bond to one of its atoms is too low, by up to about half where that atom is much the lighter. Reactants and products are each at their lowest found, and apart, from runs that aren't among those timed here. Atoms count as bonded within 1.22 times the sum of their covalent radii plus 0.1 Å, and hollows of different stacking aren't told apart.", "search": "The learned potential PET-MAD began 18 scans and 40 guesses with the bonds half made, and refined the lowest, which it also tried at 24 other places. Another learned potential climbed from 32 copies of the lowest tops. DFT tried 1 of the lowest paths, and a lower one may exist. Moves between sites and conformers are taken to be faster than the step. One calculator jumped between all these structures, which is the likely cause of any warning on its trajectory's energy.", "known_errors": ["Against 15 barriers of small molecules on Ru, Rh, Ir and NiAl, derived from measurements (three are those of functionals that match molecular beams, one of them RPBE), the mean absolute error was 0.41 eV (46% of the mean size) in rev-vdW-DF2, 0.50 (55%) in r²SCAN+rVV10, 0.35 (39%) in optB88-vdW and 0.16 (18%) in RPBE. On average rev-vdW-DF2 put the 7 from the gas 0.56 eV (77%) too low, the 5 splittings on the surface 0.29 eV (31%) too low and the 3 recombinations 0.28 eV (22%) too high. In rev-vdW-DF2, 29 differences between them of over 0.2 eV (0.87 on average) were 58% off, and 86% had the right sign. So rev-vdW-DF2 missed our pass mark (0.2 eV and 25%, with differences under 50% off and 85% right in sign). RPBE met it. Trends between faces are barely tested. No measured case had a halogen, a precursor or a large ligand, or was on Mo or a silicide.", "A random 162 steps were searched again on PET-MAD alone, about three times as hard and from another seed. In rev-vdW-DF2 its top was over 0.1 eV lower (about 14% of a typical barrier) in 24, and that much higher in 11. Only 10 of the lower ones were converged saddles that lead to the products, and those were at most 0.5 eV lower.", "As a test of the program alone, VASP made r²SCAN+rVV10 single points on the same structures for 1099 steps of smaller fragments without spin. Its barriers differed from our DFT code's by a mean 0.004 eV (0.6% of their mean size), and by at most 0.03."], "outcome": "The top is a saddle that was converged on DFT's forces, with a negative curvature along its mode. DFT relaxations from its two sides gave the structures before and after it. Those could stop at 0.05 eV/Å, so either may be a shelf and no true minimum.", "top_above_the_reactants_eV": {"rev-vdW-DF2": 1.48, "r²SCAN+rVV10": 1.5, "optB88-vdW": 1.61, "RPBE": 1.52, "range": "0.13 eV, 9% of their mean size (0.13 eV without RPBE)"}, "reaction_energy_eV": {"rev-vdW-DF2": 0.6, "r²SCAN+rVV10": 0.86, "optB88-vdW": 0.48, "RPBE": 0.39, "range": "0.47 eV, 81% of their mean size (0.38 eV without RPBE)", "signs": "agree"}, "rates": {"about": "By transition-state theory, at kT/h over the highest in free energy of the top and the two sides, with no tunnelling, diffusion or count of equivalent paths. Where two fragments meet, a constant is per site, and is to be multiplied by both coverages. The adsorbate's atoms vibrate harmonically on a rigid slab, with imaginary modes and those under 50 cm⁻¹ raised to that, which understates the entropy of what is loosely bound.", "°C": [200, 300, 400], "forward": {"rev-vdW-DF2_zero_point_change_to_the_top_eV": -0.18, "rev-vdW-DF2_prefactor_over_the_top_at_300_°C_per_s": "9.2e+12", "log10_rate_constant_per_s": {"rev-vdW-DF2": [-0.9, 1.6, 3.3], "r²SCAN+rVV10": [-1.1, 1.4, 3.2], "optB88-vdW": [-2.3, 0.4, 2.3], "RPBE": [-1.4, 1.2, 3.0], "range": [1.4, 1.2, 1.0], "range_without_RPBE": [1.4, 1.2, 1.0]}}, "backward": {"rev-vdW-DF2_zero_point_change_to_the_top_eV": -0.04, "rev-vdW-DF2_prefactor_over_the_top_at_300_°C_per_s": "1.1e+12", "log10_rate_constant_per_s": {"rev-vdW-DF2": [3.2, 4.7, 5.8], "r²SCAN+rVV10": [5.8, 6.8, 7.6], "optB88-vdW": [0.4, 2.4, 3.9], "RPBE": [0.4, 2.4, 3.8], "range": [5.4, 4.4, 3.8], "range_without_RPBE": [5.4, 4.4, 3.7]}}}, "in_rev-vdW-DF2": {"apart": {"CH2CCH*": "C to 2 Al and 1 Ru; C to 2 Al; C to 1 Al", "CHCCH*": "C to 2 Al (×2)", "H*": "H to 1 Al"}, "along_the_path": {"before": {"eV_against_the_top_on_the_structures_mesh": -0.97, "parting_C4–H5_Å": 1.1, "bonded": "C to 2 Al (×2); C to 4 Al and 1 Ru"}, "top": {"eV_against_the_top_on_the_structures_mesh": 0.0, "parting_C4–H5_Å": 1.59, "bonded": "C to 2 Al (×2); C to 4 Al and 1 Ru; H to 2 Al and 1 Ru"}, "after": {"eV_against_the_top_on_the_structures_mesh": -0.52, "parting_C4–H5_Å": 2.47, "bonded": "C to 2 Al (×2); C to 4 Al and 1 Ru; H to 1 Ru"}}, "at_the_top": {"bonds_to_the_slab_Å": {"C1–Al(s)": [2.06, 2.06], "C3–Ru(s)": [2.2], "C3–Al(s)": [2.27, 2.27, 2.35, 2.36], "C4–Al(s)": [2.17, 2.17], "H5–Ru(s)": [1.88], "H5–Al(s)": [1.95, 1.95]}, "own_bonds_Å": {"C1–H2": 1.1, "C1–C3": 1.43, "C3–C4": 1.42, "C4–H6": 1.1}, "bader_charge_e": -2.66, "bader_charges_e": {"C1": -1.04, "H2": -0.0, "C3": -0.65, "C4": -0.83, "H5": -0.15, "H6": 0.02}, "work_function_eV": {"clean": 3.36, "with_it": 3.59}, "d_band_centre_of_the_bonded_atoms_when_clean_eV": -1.24, "largest_move_of_a_slab_atom_Å": 0.18, "wavenumbers_cm-1": "1264i 215 261 330 333 433 531 544 758 807 933 990 995 1051 1067 1242 2936 2951", "structure_Å": "C1 0.00 0.00 1.58; H2 0.05 -0.03 2.68; C3 -1.08 0.72 0.97; C4 -2.13 1.42 1.62; H5 -3.14 2.10 0.60; H6 -2.19 1.46 2.72; Al(s) 1.12 0.98 0.15; Al(s) -0.47 -1.41 0.15; Ru(s) -1.02 0.68 -1.23; Al(s) -1.39 2.80 0.12; Al(s) -3.12 0.21 0.12; Ru(s) -3.50 2.33 -1.24"}}, "run_times": ["a search for a fragment's poses with the learned potential PET-MAD (90 atoms): 445 s on 16 vCPUs (AMD EPYC).", "a search for a step's saddles with the learned potential PET-MAD (90 atoms): 426 s on 16 vCPUs (AMD EPYC).", "rev-vdW-DF2 search for a saddle and its ends in our DFT code, with the learned potential PET-MAD choosing the steps (90 atoms): 393 s on 16 vCPUs (AMD EPYC).", "rev-vdW-DF2 relaxation of a slab in our DFT code (84 atoms): 28 s on 16 vCPUs (AMD EPYC).", "rev-vdW-DF2 single point on a slab in our DFT code, with a search for lower electronic states, 3 runs (84 to 90 atoms): 19 to 282 s each on 16 vCPUs (AMD EPYC).", "r²SCAN+rVV10 single point on a slab in our DFT code, with a search for lower electronic states, 2 runs (84 to 90 atoms): 89 to 157 s each on 16 vCPUs (AMD EPYC).", "optB88-vdW single point on a slab in our DFT code, with a search for lower electronic states, 2 runs (84 to 90 atoms): 42 to 63 s each on 16 vCPUs (AMD EPYC).", "RPBE single point on a slab in our DFT code, with a search for lower electronic states, 2 runs (84 to 90 atoms): 21 to 43 s each on 16 vCPUs (AMD EPYC).", "searches for saddles and their ends with a learned potential, and not DFT (90 atoms): 18 s on one shared H100.", "rev-vdW-DF2 force constants of an adsorbate by finite differences in our DFT code (90 atoms): 545 s on 16 vCPUs (AMD EPYC)."]}